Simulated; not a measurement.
{"material": "amorphous SiO₂/largely crystalline HfO₂ with an oxide layer of 50% Ca and 50% Pr", "family": "dipole layers between amorphous silica and largely crystalline hafnia", "design": {"dopant": "Pr", "codopant": "Ca", "share": 50}, "added_cations_1e14_per_cm2": {"Ca": 3.63, "Pr": 3.63}, "method": "Learned potentials made this structure. NEP89 quenched the two films, and PET-MAD relaxed them, and then, with every mass set to 25 u, melted the middle of the stack at 5000 K, held it at 3200 K for 4.5 ps, cooled it to 1400 K in 9 ps and then to 100 K, and relaxed it. r²SCAN in our DFT code at 500 eV (PAW, Γ point, dipole correction) then relaxed it for up to 12 steps, towards 0.12 eV/Å. Atoms tagged 0 stayed where the potentials put them, and those tagged 2 moved as one body. The undoped stacks' and crystalline oxides' values were calculated beforehand in our DFT code, with the same PAW files. A threshold shift is the vacuum step of a blank, which is the same stack with a layer of HfO₂, less this stack's. The learned potential is poor for open 4f shells, so it melted La in place of Pr, and only the DFT relaxation tells the two apart. There Pr is trivalent, with its 4f electrons held in the core, so their levels are left out of the gap.", "check_against_measurements": "This method missed its check: for six elements, differences between mean shifts were 0.32 V off, where 0.25 was allowed and predicting no change gives 0.44. That supports a large change's direction, and not its size. The other quantities are unchecked. No measured shift was compared for Ca. No measured shift was compared for Pr.", "limits": "There is no silicon channel, gate metal or fixed charge, and the layer was put at the interface by hand. The potentials have no explicit long-range electrostatics. PET-MAD's energies favour large dipoles more than r²SCAN's do, so it probably exaggerates differences between layers. The slab's free faces can set its gap. The melt's height is fixed by an assumed volume for each oxide, which the added thickness mostly repeats.", "note": "This is one small glass. Its step scatters from glass to glass by 0.6 to 1.2 V, depending on the layer, so only the mean of many is a prediction. A state's shares are as our DFT code divides it among the atoms, and another division would give other shares.", "caution": "Some of these results are doubtful; see the notes after them.", "zero_of_the_shifts": "The blank only adds HfO₂ to HfO₂, which should shift nothing, yet its vacuum step lies 0.26 ± 0.05 V from that of the stack with no layer, for an unknown cause. So the zero of these shifts is unsure by about that much, and those from the blank were mostly more negative than the measured ones.", "threshold_shift_of_all_cells_V": {"mean": -0.807, "standard_error": 0.086, "cells": 125, "mean_from_the_stack_with_no_layer": -0.549}, "r2SCAN": {"vacuum_step_hafnia_less_silica_eV": -0.292, "slab_gap_eV": 4.079, "highest_filled_state_shares": {"O": 0.94, "Si": 0.0, "Hf": 0.03, "Pr": 0.01, "Ca": 0.01}, "lowest_empty_state_shares": {"O": 0.68, "Si": 0.18, "Hf": 0.01, "Pr": 0.06, "Ca": 0.07}, "threshold_shift_V": -1.398, "largest_force_left_eV_per_angstrom": 0.088, "dopants": {"Ca": {"effective_coordination_number": 4.87, "oxygen_bond_angstrom": 2.336, "share_of_its_oxygens_on_Si": 0.61, "share_of_its_oxygens_on_Hf": 0.44}, "Pr": {"effective_coordination_number": 4.83, "oxygen_bond_angstrom": 2.347, "share_of_its_oxygens_on_Si": 0.58, "share_of_its_oxygens_on_Hf": 0.42}}, "Si_O_Si_bridges": 41, "oxygens_on_one_Si": 14, "O_O_bonds": 0}, "structure_from_the_learned_potentials": {"cell_angstrom": [10.5, 10.5, 29.0], "elements": "O O O O O O O O O Si O O Si Si O Si Si Si O O O O O O O Si O O O O O Si O O O O O O O O O O Si Si Si O Si O O O Si O O O Si Si O O Si Si Si O Si O Si Si O O Si O Si Si O Hf O O O O O O O Hf Hf O O O Hf Hf O Hf O O O Hf Hf O Hf O O O Hf O O O O O O Hf O O O O Hf O O Hf O Hf Hf O O O O Hf O Hf O O O O O Hf O Hf Hf O Hf Hf O Hf O Hf O O Pr Pr O O Pr O O O O O O O O Ca Ca Pr Ca Ca", "tags": "100100010010101110101101110110001101111000110010000000101110111110110000222121121221112121122211111112121211212221111122122112111222221221222122111111111111111111", "positions_angstrom": [[0.628, 0.26, 9.921], [7.977, 2.748, 6.938], [0.426, 9.484, 7.521], [0.878, 6.912, 15.541], [2.584, 2.646, 5.811], [4.185, 0.449, 6.272], [9.515, 9.741, 5.334], [1.585, 5.821, 9.932], [2.039, 4.202, 7.837], [7.746, 1.691, 8.134], [10.377, 7.478, 11.35], [6.371, 1.012, 7.677], [2.105, 0.763, 9.548], [0.568, 9.525, 5.894], [8.769, 3.381, 12.74], [5.283, 4.906, 9.719], [1.012, 6.249, 11.405], [9.56, 9.828, 8.308], [5.413, 0.694, 10.274], [1.297, 8.131, 5.397], [8.585, 6.228, 10.104], [5.178, 8.601, 10.668], [8.597, 4.931, 5.697], [10.07, 7.377, 18.205], [7.442, 2.197, 9.664], [2.285, 2.026, 12.312], [0.085, 3.268, 6.309], [7.566, 2.43, 14.866], [5.566, 5.974, 10.955], [8.351, 9.051, 7.553], [9.152, 0.88, 8.139], [5.559, 10.349, 6.93], [8.537, 0.685, 13.242], [0.287, 4.953, 12.031], [2.138, 6.81, 7.573], [3.164, 10.013, 9.763], [9.178, 9.077, 9.824], [6.556, 2.169, 12.202], [3.073, 3.205, 13.096], [9.245, 4.48, 8.281], [2.243, 1.184, 7.963], [7.773, 6.522, 7.648], [10.351, 3.739, 13.02], [2.439, 7.161, 16.032], [9.147, 3.828, 6.773], [1.614, 5.299, 5.514], [7.819, 2.14, 13.281], [8.038, 7.598, 5.311], [1.598, 0.23, 5.561], [6.657, 4.666, 8.908], [1.607, 3.85, 6.319], [4.051, 5.562, 8.831], [10.165, 6.702, 6.677], [6.602, 9.758, 5.79], [6.116, 2.119, 10.634], [1.216, 6.734, 6.238], [2.527, 1.92, 10.666], [5.288, 7.407, 13.028], [4.762, 9.813, 9.681], [2.69, 1.112, 6.394], [5.934, 7.493, 11.559], [2.267, 6.759, 12.264], [8.906, 7.699, 10.671], [7.552, 7.906, 11.606], [10.23, 8.008, 15.076], [8.066, 5.465, 8.828], [5.091, 3.415, 10.383], [8.84, 7.166, 14.921], [8.619, 6.443, 6.275], [5.19, 9.317, 8.162], [2.451, 5.576, 8.585], [8.099, 9.102, 5.941], [5.607, 3.92, 21.871], [4.138, 7.42, 23.259], [2.842, 2.173, 23.634], [4.511, 4.106, 17.888], [5.284, 9.17, 23.684], [7.002, 5.631, 19.939], [0.637, 2.371, 12.482], [8.137, 3.921, 21.681], [4.319, 5.704, 19.786], [6.724, 5.67, 22.162], [1.473, 2.173, 22.159], [1.788, 0.276, 18.1], [9.822, 4.028, 17.785], [2.17, 7.01, 17.689], [1.474, 9.172, 22.156], [0.508, 5.629, 18.483], [0.035, 2.17, 23.685], [3.18, 0.324, 19.581], [6.434, 9.408, 16.258], [2.843, 9.174, 23.631], [2.841, 5.676, 23.632], [4.137, 0.42, 23.261], [8.33, 3.861, 19.559], [4.272, 2.159, 19.546], [3.243, 3.955, 19.571], [7.046, 0.685, 17.999], [1.859, 4.032, 18.068], [0.031, 4.079, 14.564], [5.863, 9.185, 18.257], [2.888, 7.422, 21.674], [1.726, 8.999, 19.883], [5.282, 5.669, 23.684], [4.733, 7.458, 17.926], [8.092, 5.673, 23.638], [7.014, 2.219, 20.084], [5.522, 2.183, 17.915], [0.357, 3.922, 21.872], [7.005, 9.231, 19.97], [0.358, 7.422, 21.871], [0.036, 9.172, 23.684], [9.388, 7.421, 23.264], [4.525, 2.108, 16.191], [1.777, 2.163, 19.943], [5.841, 5.696, 18.202], [9.523, 5.583, 19.851], [0.284, 9.328, 18.221], [4.136, 3.919, 23.262], [8.138, 0.421, 21.68], [9.457, 9.309, 19.701], [8.094, 2.173, 23.639], [8.139, 7.42, 21.68], [0.63, 2.181, 18.192], [1.769, 5.728, 20.033], [6.725, 2.172, 22.164], [4.312, 9.117, 19.842], [7.247, 7.423, 18.04], [7.102, 3.738, 17.922], [2.887, 0.422, 21.675], [5.609, 0.422, 21.872], [9.39, 0.42, 23.263], [0.359, 0.421, 21.868], [1.473, 5.673, 22.158], [3.256, 7.425, 19.519], [5.284, 2.17, 23.689], [6.725, 9.171, 22.161], [8.333, 0.616, 19.568], [5.611, 7.42, 21.871], [9.387, 3.921, 23.266], [8.093, 9.174, 23.637], [8.474, 7.426, 19.586], [2.885, 3.922, 21.677], [0.035, 5.672, 23.686], [10.356, 10.427, 12.112], [6.52, 7.545, 15.168], [2.29, 0.482, 12.889], [3.325, 6.011, 15.285], [2.877, 3.659, 15.815], [9.723, 0.613, 17.896], [0.301, 8.806, 13.754], [6.428, 5.572, 16.177], [9.57, 2.272, 19.719], [1.409, 2.06, 16.334], [4.484, 0.213, 17.96], [10.09, 9.179, 16.228], [2.936, 8.632, 15.557], [2.627, 8.734, 13.298], [3.862, 5.414, 12.968], [8.471, 4.427, 15.816], [8.261, 0.306, 16.014], [3.051, 0.346, 16.168]]}, "structure_after_r2SCAN": {"cell_angstrom": [10.5, 10.5, 29.0], "elements": "O O O O O O O O O Si O O Si Si O Si Si Si O O O O O O O Si O O O O O Si O O O O O O O O O O Si Si Si O Si O O O Si O O O Si Si O O Si Si Si O Si O Si Si O O Si O Si Si O Hf O O O O O O O Hf Hf O O O Hf Hf O Hf O O O Hf Hf O Hf O O O Hf O O O O O O Hf O O O O Hf O O Hf O Hf Hf O O O O Hf O Hf O O O O O Hf O Hf Hf O Hf Hf O Hf O Hf O O Pr Pr O O Pr O O O O O O O O Ca Ca Pr Ca Ca", "tags": "100100010010101110101101110110001101111000110010000000101110111110110000222121121221112121122211111112121211212221111122122112111222221221222122111111111111111111", "positions_angstrom": [[0.618, 0.237, 9.866], [7.977, 2.748, 6.938], [0.426, 9.484, 7.521], [0.945, 6.878, 15.242], [2.584, 2.646, 5.811], [4.185, 0.449, 6.272], [9.515, 9.741, 5.334], [1.549, 5.808, 9.875], [2.039, 4.202, 7.837], [7.746, 1.691, 8.134], [10.389, 7.461, 11.261], [6.371, 1.012, 7.677], [2.093, 0.744, 9.522], [0.568, 9.525, 5.894], [8.782, 3.316, 12.532], [5.283, 4.909, 9.7], [1.012, 6.242, 11.348], [9.56, 9.828, 8.308], [5.365, 0.704, 10.227], [1.297, 8.131, 5.397], [8.546, 6.239, 10.104], [5.146, 8.603, 10.629], [8.597, 4.931, 5.697], [10.137, 7.387, 17.808], [7.419, 2.2, 9.649], [2.333, 2.053, 12.209], [0.085, 3.268, 6.309], [7.59, 2.426, 14.697], [5.595, 5.987, 10.917], [8.351, 9.051, 7.553], [9.152, 0.88, 8.139], [5.559, 10.349, 6.93], [8.53, 0.652, 13.1], [0.26, 4.937, 11.896], [2.138, 6.81, 7.573], [3.132, 9.976, 9.751], [9.157, 9.086, 9.809], [6.504, 2.147, 12.149], [3.11, 3.25, 12.954], [9.245, 4.48, 8.281], [2.243, 1.184, 7.963], [7.773, 6.522, 7.648], [10.351, 3.707, 12.858], [2.507, 7.156, 15.705], [9.147, 3.828, 6.773], [1.614, 5.299, 5.514], [7.826, 2.112, 13.131], [8.038, 7.598, 5.311], [1.598, 0.23, 5.561], [6.657, 4.666, 8.908], [1.607, 3.85, 6.319], [4.051, 5.562, 8.831], [10.165, 6.702, 6.677], [6.602, 9.758, 5.79], [6.077, 2.12, 10.59], [1.216, 6.734, 6.238], [2.552, 1.928, 10.569], [5.257, 7.464, 12.945], [4.731, 9.818, 9.657], [2.69, 1.112, 6.394], [5.939, 7.512, 11.497], [2.306, 6.726, 12.149], [8.907, 7.707, 10.653], [7.541, 7.927, 11.577], [10.337, 7.977, 14.736], [8.066, 5.465, 8.828], [5.066, 3.422, 10.348], [8.968, 7.133, 14.483], [8.619, 6.443, 6.275], [5.19, 9.317, 8.162], [2.451, 5.576, 8.585], [8.099, 9.102, 5.941], [5.695, 3.926, 21.444], [4.226, 7.426, 22.831], [2.93, 2.179, 23.206], [4.573, 4.098, 17.474], [5.372, 9.176, 23.257], [7.087, 5.664, 19.504], [0.679, 2.359, 12.35], [8.225, 3.927, 21.254], [4.402, 5.704, 19.367], [6.812, 5.676, 21.735], [1.561, 2.179, 21.731], [1.866, 0.266, 17.685], [9.876, 4.04, 17.41], [2.241, 7.043, 17.348], [1.562, 9.178, 21.729], [0.574, 5.643, 18.089], [0.123, 2.176, 23.258], [3.256, 0.34, 19.16], [6.456, 9.466, 15.862], [2.931, 9.18, 23.204], [2.929, 5.682, 23.205], [4.225, 0.426, 22.834], [8.422, 3.874, 19.156], [4.35, 2.17, 19.133], [3.311, 3.964, 19.157], [7.123, 0.684, 17.613], [1.918, 4.04, 17.657], [0.025, 4.044, 14.388], [5.92, 9.203, 17.843], [2.975, 7.428, 21.247], [1.807, 9.005, 19.476], [5.37, 5.675, 23.257], [4.81, 7.47, 17.528], [8.18, 5.679, 23.21], [7.099, 2.232, 19.659], [5.605, 2.177, 17.511], [0.445, 3.928, 21.445], [7.09, 9.2, 19.537], [0.446, 7.428, 21.444], [0.124, 9.178, 23.257], [9.476, 7.427, 22.837], [4.633, 2.094, 15.781], [1.861, 2.167, 19.514], [5.889, 5.7, 17.789], [9.607, 5.601, 19.458], [0.364, 9.33, 17.833], [4.224, 3.925, 22.835], [8.226, 0.427, 21.252], [9.537, 9.32, 19.294], [8.182, 2.179, 23.212], [8.227, 7.426, 21.252], [0.709, 2.177, 17.769], [1.854, 5.722, 19.619], [6.813, 2.178, 21.737], [4.396, 9.14, 19.436], [7.339, 7.413, 17.549], [7.169, 3.764, 17.532], [2.975, 0.428, 21.248], [5.697, 0.428, 21.445], [9.478, 0.426, 22.835], [0.447, 0.427, 21.441], [1.56, 5.679, 21.731], [3.348, 7.441, 19.131], [5.372, 2.176, 23.261], [6.813, 9.177, 21.734], [8.426, 0.627, 19.159], [5.699, 7.426, 21.444], [9.475, 3.927, 22.838], [8.181, 9.18, 23.21], [8.531, 7.436, 19.151], [2.973, 3.928, 21.25], [0.122, 5.678, 23.259], [10.448, 10.488, 12.084], [6.732, 7.559, 14.863], [2.379, 0.525, 12.8], [3.373, 5.976, 15.01], [2.994, 3.653, 15.517], [9.804, 0.617, 17.487], [0.496, 8.774, 13.465], [6.411, 5.55, 15.751], [9.655, 2.278, 19.312], [1.49, 2.03, 15.932], [4.558, 0.232, 17.55], [10.117, 9.159, 15.85], [2.995, 8.615, 15.214], [2.845, 8.746, 12.984], [3.944, 5.433, 12.862], [8.479, 4.415, 15.539], [8.312, 0.312, 15.668], [3.126, 0.35, 15.733]]}, "notes_on_the_results": {"known_limit": "Where our DFT code holds a lanthanide's 4f shell in the core, it uses pslibrary's PAW files with an added f projector. That projector was set by agreement with VASP, so a repeat in VASP isn't wholly independent. "}, "run_times": ["melt and quench of 2 cells with the learned potential PET-MAD, 64 runs (162 atoms): 2,072 to 5,404 s each on 4 vCPUs (AMD EPYC, Intel Xeon).", "r²SCAN relaxation in our DFT code, 126 runs (162 atoms): 146 to 1,388 s each on 16 vCPUs (AMD EPYC, Intel Xeon).", "HSE06 single point in our DFT code, 4 runs (162 atoms): 453 to 1,267 s each on 16 vCPUs (AMD EPYC, Intel Xeon)."]}